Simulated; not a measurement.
{"formula": "LaNiZn2Al", "space_group": "Imm2", "property": "orbital make-up of the electronic states", "method": {"name": "r²SCAN, with Löwdin's projections of the states", "program": "our DFT code", "known_error": "In our tests on 61 crystals, our DFT code and VASP agreed within 0.05 eV on a centre and 1 point on a share nine times in ten, but another choice of orbitals often changes a share by 10 to 60% of itself, and typically moves a centre by 0.1 eV, or by 0.3 for an early metal's d and 0.7 for a metal's p."}, "notes": ["Our DFT code projects the states on free atoms' orbitals, made orthogonal by Löwdin's method, and our own script averages over energy, so counts and shares are approximate.", "A shell's centre is the mean energy of the middle 80% of its filled states, over all its element's atoms, and its marks are the means around their 10% and 90% points. Its count includes its share of the bonds, so a formally empty shell has one too.", "In our tests against measurement (in arXiv:1505.05245 and arXiv:2007.11150), r²SCAN put the d states of Zn and Cd 1.6 to 3.2 eV too high.", "Energies are from the Fermi level, and states are counted down to −12 eV, or −17 for La 5d, Zn 3d and Al 3p. A shell may have gaps between its marks, so its centre is a mean and needn't be a level. Weight in a distant band can pull a mark far out, and the centre too.", "Densities of states are of both spins, and are converged to about 5%, except beside narrow peaks and in dips. Those at the Fermi level are averaged over about 0.1 eV, so beside a steep edge they take in its tail.", "The rest of the states lies in shells that aren't named, such as most elements' outer s, or in no orbital, as between the atoms. Most metals' empty p shells aren't projected on, so their neighbours' counts and shares take in part of that weight.", "The d shell of La is wide enough to take in part of the neighbours' states, so its weight in the filled states and at the Fermi level can be too high.", "The f shell of La is empty in the free atom, so its count is mixed in from other states, and its weight in the filled states and at the Fermi level depends much on the projection."], "values": {"filled_shells": {"La 5d": {"electrons_per_atom": 2.5, "centre_eV": -2.2, "lower_mark_eV": -5.9, "upper_mark_eV": -0.2}, "La 4f": {"electrons_per_atom": 0.2, "centre_eV": -1.43, "lower_mark_eV": -4.3, "upper_mark_eV": -0.2}, "Ni 3d": {"electrons_per_atom": 8.9, "centre_eV": -1.76, "lower_mark_eV": -2.6, "upper_mark_eV": -0.9}, "Zn 3d": {"electrons_per_atom": 9.9, "centre_eV": -7.33, "lower_mark_eV": -7.7, "upper_mark_eV": -7.0}, "Al 3p": {"electrons_per_atom": 2.8, "centre_eV": -2.75, "lower_mark_eV": -6.7, "upper_mark_eV": -0.4}}, "states_at_the_fermi_level_per_eV_per_atom": 0.75, "mean_states_per_eV_per_atom_in_ranges_from_the_fermi_level": {"−1.5 to 0 eV": 0.77, "−0.3 to 0 eV": 0.72, "0 to 0.3 eV": 0.7, "0 to 1.5 eV": 0.47}, "shares_at_the_fermi_level_percent": {"La 5d": 31, "Al 3p": 21, "Ni 3d": 18, "La 4f": 3, "Zn 3d": 1, "the rest": 26}, "states_at_the_fermi_level_per_eV_per_atom_of_its_element": {"La 5d": 1.16, "La 4f": 0.12, "Ni 3d": 0.69, "Zn 3d": 0.015, "Al 3p": 0.77}}, "structure": {"cell": {"a": 4.057, "b": 4.236, "c": 10.779}, "sites": [["La", "2a", 0, 0, 0], ["Ni", "2a", 0, 0, 0.3838], ["Zn", "2a", 0, 0, 0.6127], ["Zn", "2b", 0, 0.5, 0.2609], ["Al", "2b", 0, 0.5, 0.7595]], "relaxed_in": "r²SCAN", "starting_structure": "a calculated one from the Alexandria database"}, "ground_state": {"method": "r²SCAN", "program": "our DFT code", "energy_above_hull_meV_per_atom": 112, "magnetic_order": "none"}, "notes_on_the_results": {"notes": ["Within 1.5 eV of the Fermi level the density of states, per eV and atom and averaged over about 0.1 eV, is highest (1.20) at −1.40 eV. It stays above half of that from −2.58 to −0.78 eV, which reaches beyond those 1.5 eV. Within 1.5 eV of the Fermi level it is lowest (0.22) at +1.30 eV."]}, "run_times": {"this_property": ["Our DFT code, r²SCAN single point with density of states (5 atoms, 9×9×9 k-mesh, 17×17×17 k-mesh for the density of states): 36 s on 16 vCPUs (Intel Xeon)."]}}